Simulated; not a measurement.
{"formula": "Ba3CaTa2O9", "space_group": "P-3m1", "property": "Seebeck coefficient against doping and temperature", "of": {"carriers": "electrons"}, "method": {"name": "Boltzmann equation at a constant relaxation time, on HSE06's bands with spin–orbit coupling, as our own script fitted them to its levels and r²SCAN's", "program": "The DFT code and BoltzTraP2 26.3.1", "known_error": "In our only tests with gaps over 1 eV in r²SCAN, on three oxides and TiCoSb, whose gaps reach 2.2 eV, it fell short of all 14 measured coefficients, typically by a third."}, "notes": ["BoltzTraP2 interpolated the bands from 154 k-points that symmetry leaves distinct, and misses further points near the edges by about 2 meV.", "Each mass is that of one parabolic band with as many electrons and the same conductivity or Seebeck coefficient.", "The values without an axis are for grains of all orientations side by side.", "While one sign of carrier conducts, the coefficient depends on how the relaxation time changes with energy, and not on its length. The second set of values has scattering in proportion to the density of states, which in doped crystals missed measurements by more, nearly always falling short, and sometimes had the wrong sign.", "Doping only moves the Fermi level in the static crystal's bands, which is crude at 10²¹ per cm³. Phonon drag and polarons are left out, and whether the crystal can be so doped or so heated isn't calculated.", "The remaining notes are on the crystal's structure and ground state.", "In a wide-gap oxide of Ti, V, Nb, Ta, Mo or W, the gap in r²SCAN is typically 0 to 15% below the measured edge of absorption, by our tests."], "structure": {"cell": {"a": 5.908, "c": 7.298}, "sites": [["Ba", "1a", 0, 0, 0], ["Ba", "2d", "1/3", "2/3", 0.3324], ["Ca", "1b", 0, 0, 0.5], ["Ta", "2d", "1/3", "2/3", 0.8316], ["O", "3e", 0.5, 0, 0], ["O", "6i", 0.1772, 0.8228, 0.687]], "relaxed_in": "r²SCAN", "starting_structure": "a calculated one from the Materials Project"}, "values": {"net_doping_per_cm3": [1e+18, 1e+19, 1e+20, 1e+21], "seebeck_coefficient_microvolt_per_K": {"300 K": [-463, -272, -132, -72], "600 K": [-623, -428, -253, -124], "900 K": [-712, -515, -325, -158]}, "seebeck_coefficient_with_scattering_by_density_of_states_microvolt_per_K": {"300 K": [-386, -196, -47, -29], "600 K": [-498, -302, -128, -58], "900 K": [-581, -384, -200, -88]}, "seebeck_coefficient_by_axis_microvolt_per_K": {"a": {"300 K": [-462, -270, -130, -73], "600 K": [-621, -426, -252, -126], "900 K": [-713, -516, -326, -162]}, "c": {"300 K": [-468, -277, -139, -71], "600 K": [-629, -433, -257, -119], "900 K": [-711, -513, -322, -149]}}, "conductivity_over_relaxation_time_1e18_per_ohm_m_s": {"300 K": [0.035, 0.35, 3.1, 28], "600 K": [0.031, 0.31, 3.0, 28], "900 K": [0.029, 0.29, 2.8, 27]}, "conductivity_over_relaxation_time_by_axis_1e18_per_ohm_m_s": {"a": {"300 K": [0.039, 0.39, 3.4, 30], "600 K": [0.034, 0.33, 3.2, 30], "900 K": [0.031, 0.31, 3.1, 29]}, "c": {"300 K": [0.028, 0.27, 2.5, 25], "600 K": [0.025, 0.25, 2.5, 24], "900 K": [0.024, 0.24, 2.3, 22]}}, "fermi_level_above_the_conduction_band_bottom_eV": {"300 K": [-0.07, -0.01, 0.08, 0.25], "600 K": [-0.21, -0.1, 0.04, 0.23], "900 K": [-0.4, -0.22, -0.03, 0.2]}, "conductivity_mass_in_electron_masses": {"300 K": [0.8, 0.81, 0.92, 0.99], "600 K": [0.92, 0.92, 0.96, 1.0], "900 K": [0.99, 0.99, 1.0, 1.1]}, "seebeck_mass_in_electron_masses": {"300 K": [0.79, 0.81, 1.1, 2.5], "600 K": [1.4, 1.4, 1.6, 2.4], "900 K": [1.8, 1.8, 1.9, 2.2]}, "highest_power_factor_over_relaxation_time_1e10_W_per_m_K2_s": {"300 K": 15, "600 K": 43, "900 K": 67}, "doping_at_that_power_factor_per_cm3": {"300 K": 1e+21, "600 K": 1e+21, "900 K": 1e+21}, "seebeck_coefficient_at_that_power_factor_microvolt_per_K": {"300 K": -72, "600 K": -124, "900 K": -158}, "with_a_coefficient_of_at_least_100_microvolt_per_K": {"highest_power_factor_over_relaxation_time_1e10_W_per_m_K2_s": {"300 K": 11}, "doping_at_that_power_factor_per_cm3": {"300 K": 4e+20}, "seebeck_coefficient_at_that_power_factor_microvolt_per_K": {"300 K": -100}}, "gap_of_these_bands_eV": 4.78}, "ground_state": {"method": "r²SCAN", "program": "dft", "energy_above_hull_meV_per_atom": 0, "magnetic_order": "none"}, "notes_on_the_results": {"notes": ["The bands are r²SCAN's, corrected by a fit to HSE06's own levels at 36 k-points. Near the edges the fit misses a point that is left out of it by about 2 meV, on average.", "The bands have a gap of 4.78 eV, against a gap of 3.78 eV in r²SCAN with spin–orbit coupling.", "Within 0.3 eV of their bottom, the conduction bands have minima at Γ (one valley) and at Γ (one valley, 0.13 eV higher).", "The highest power factor is sought among the dopings of 10¹⁷ to 10²¹ per cm³ that give the coefficient the carriers' own sign, and leave the Fermi level within 0.5 eV of the gap. At 300, 600 and 900 K it is still rising at one of those limits. At 300 K its coefficient is under 100 μV/K in size, so the carriers' own conduction of heat would leave a poor thermoelectric."]}, "run_times": {"this_property": ["r²SCAN+SOC single point with band energies, 4 runs (15 atoms, 4×4×4 k-mesh): from 9 s (bands at 6 k-points) to 30 s (bands at 82 k-points) on 16 vCPUs (AMD EPYC), summing to 84 s.", "Gaussian-process model of a hybrid's correction to the bands, 3 runs: 2 s each on 4 vCPUs (AMD EPYC), summing to 6 s.", "HSE06+SOC single point with band energies, 2 runs (15 atoms, 18 k-points, light settings): 99 s (bands at 12 k-points) and 2.5 min (bands at 18 k-points) on 16 vCPUs (AMD EPYC).", "BoltzTraP2, band interpolation and Boltzmann transport (15 atoms, 15 bands, 154 irreducible k-points): 6 s on 4 vCPUs (AMD EPYC).", "BoltzTraP2, band interpolation and search for valleys (15 atoms, 15 bands, 154 irreducible k-points): 2 s on 4 vCPUs (AMD EPYC).", "Together these used 89 vCPU-minutes."]}}